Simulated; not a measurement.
{"formula": "Cu2ZnSnSeS3", "space_group": "P1", "property": "point defect", "of": {"defect": "S vacancy", "site": ["S", "1a", 0.3364, 0.3847, 0.2277]}, "method": {"name": "HSE06 supercell at one k-point, with the atoms held where r²SCAN left them after a search in PBEsol, and corrected for its size", "program": "VASP 6.6.1, with our DFT code for the band gap and the permittivities, and pydefect 0.10.1 for the correction", "known_error": "Seven anion vacancies' levels were 0.5 eV from measured ones on average."}, "notes": ["VASP then ran HSE06 on one of the defect's structures and on the perfect cell, with the atoms held. Those are the states that were stable in r²SCAN or might become so, and the hybrid hasn't tested any other charge. The valence-band top is the perfect cell's highest level, moved by r²SCAN's step from its k-point to the true top, and the gap of 1.2 eV is HSE06's by our DFT code. These values leave out spin–orbit coupling, which hardly changes the ground state's gap.", "The remaining notes are on the crystal's structure and ground state.", "r²SCAN puts Cu's and Ag's filled d levels too high, so such a compound's gap is typically 0.6 to 1.1 eV too narrow, and can close."], "caution": "Some of these results are doubtful; see the notes after them.", "values": {"host_band_gap_eV": 1.16, "stable_charges": [0], "further_charges_may_be_stable": true, "transition_levels": []}, "structure": {"cell": {"a": 5.484, "b": 5.479, "c": 6.722, "alpha": 114.16, "beta": 114.22, "gamma": 89.84}, "sites": [["Cu", "1a", 0, 0, 0], ["Cu", "1a", 0.2061, 0.736, 0.4715], ["Zn", "1a", 0.4732, 0.5179, 0.9916], ["Sn", "1a", 0.7311, 0.2601, 0.4845], ["Se", "1a", 0.5979, 0.1151, 0.7468], ["S", "1a", 0.1143, 0.6496, 0.7428], ["S", "1a", 0.3364, 0.3847, 0.2277], ["S", "1a", 0.8604, 0.8702, 0.2272]], "relaxed_in": "r²SCAN", "starting_structure": "a calculated one from the Materials Project"}, "ground_state": {"method": "r²SCAN", "program": "our DFT code", "energy_above_hull_meV_per_atom": 13, "magnetic_order": "none"}, "notes_on_the_results": {"notes": ["Charges from +2 to 0 were calculated, in a supercell of 48 atoms whose images lie 10.3 Å apart. There, at one mean-value k-point, away from Γ, VASP relaxed eight defect structures with PBEsol, and then, with r²SCAN, the best at each charge that the defect held. A relaxation stops, often at its first step in the second functional, once it is predicted to gain under 4 meV more in the first or 8 meV in the second, and that gain is counted. One that runs out of steps may have up to 50 meV left. The size correction (after Kumagai and Oba) uses a static permittivity of 11.3 to 12.0 by axis, from our DFT code's perturbation theory with r²SCAN. That functional gives this crystal a direct gap of only 0.37 eV, so the permittivity is a rough one, from a coarse k-mesh that avoids the points of high symmetry. Of three sites it is on the one that is lowest at a charge of +2, by 0.05 and 0.06 eV in PBEsol. Its other charges were started only there, and on another site its levels may differ.", "The defect is neutral at every Fermi level, with no level found in the gap. No positive state was found to be stable in the gap. No negative state was found to be stable in the gap.", "Counting from the valence-band top, the study from r²SCAN's energies, in the same gap, has no level in the gap.", "At a charge of 0, its 2 nearest Cu (at first 2.29 Å away) move about 0.55 Å outwards, its nearest Zn (at first 2.35 Å away) moves about 0.55 Å outwards, and its nearest Sn (at first 2.45 Å away) moves about 0.55 Å inwards.", "No run was made at a negative charge, since the search stops where PBEsol shows no level of the defect's own for more electrons, so such a state isn't ruled out."]}, "run_times": {"this_property": ["Our DFT code, r²SCAN single point (8 atoms, 72 k-points): 13 s on 4 vCPUs (AMD EPYC).", "Our DFT code, HSE06 single point with band energies (8 atoms, 100 k-points, bands at 2 k-points): 2.4 min on 16 vCPUs (AMD EPYC).", "Our DFT code, r²SCAN single point with band energies (8 atoms, 160 k-points, bands at 4 k-points): 27 s on 4 vCPUs (AMD EPYC).", "Our DFT code, r²SCAN DFPT permittivity and Born charges with their ground state (8 atoms, 4×4×4 k-mesh): 95 s on 16 vCPUs (AMD EPYC).", "Our DFT code, r²SCAN DFPT Γ-point phonons with their ground state (8 atoms, 4×4×4 k-mesh): 40 s on 16 vCPUs (AMD EPYC).", "pydefect, finite-size charge corrections, 5 runs: 2 s each on 4 vCPUs (AMD EPYC), summing to 10 s.", "Its runs, timed or not, include those on the perfect crystal, and the semilocal search for the defect's structures."]}}